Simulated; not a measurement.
{"formula": "Re3N", "space_group": "P-6m2", "property": "Bader charges", "method": {"name": "r²SCAN, with Bader's analysis of the density", "program": "our DFT code", "known_error": "In our tests on over 100 crystals, our DFT code's and VASP's mean charges of an element differed by 0.01 e in the median, and by about 0.3 e at most, in perchlorates, where our DFT code's match a calculation with all the electrons."}, "notes": ["Sites are numbered by element in the order of the structure's list, and are given only where an element's atoms differ by 0.05 e or more.", "A Bader charge is not an oxidation state: in a salt it's usually smaller, and in an alloy it also counts how the atoms share the space.", "Our own script averages the atoms' charges, and gives any maximum of the density on a bond between two like atoms of a non-metal or metalloid to those atoms.", "Electrons between the atoms, as in an electride, count as an atom's unless the density has a maximum there.", "The values leave out spin–orbit coupling."], "values": {"mean_charges_e": {"Re": 0.44, "N": -1.33}, "charges_of_unlike_sites_e": {"Re1": 0.12, "Re2": 0.6}, "mean_basin_volumes_Å3": {"Re": 13.5, "N": 8.2}}, "structure": {"cell": {"a": 2.813, "c": 7.131}, "sites": [["Re", "1a", 0, 0, 0], ["Re", "2h", "1/3", "2/3", 0.3014], ["N", "1b", 0, 0, 0.5]], "relaxed_in": "r²SCAN", "starting_structure": "a calculated one from the Materials Project"}, "ground_state": {"method": "r²SCAN", "program": "our DFT code", "energy_above_hull_meV_per_atom": 0, "magnetic_order": "none"}, "run_times": {"this_property": ["Our DFT code, r²SCAN single point with Bader charges (4 atoms, 5,760 k-points): 15 s on 4 vCPUs (AMD EPYC)."]}}